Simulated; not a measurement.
{"formula": "La8Ir5Pd", "space_group": "I-4", "property": "plasma frequency and Fermi velocity", "method": {"name": "r²SCAN", "program": "The DFT code and BoltzTraP2 26.3.1", "known_error": "In our tests on 28 metals, its plasma frequencies missed the measured ones by 13% in the median and were mostly too high, most of all in the magnets Fe and FeSn, at 1.7 and 2.6 times the measured."}, "notes": ["BoltzTraP2 interpolated the bands from 657 irreducible k-points. The sums over the Fermi surface are at 300 K, without spin–orbit coupling. The plasma frequency is Drude's, unscreened. All electrons are taken to have one mean free path λ, which isn't calculated. Correlations that make electrons heavier are left out."], "values": {"plasma_frequency_eV": 2.6, "rms_fermi_velocity_1e5_m_per_s": 3.93, "resistivity_times_mean_free_path_1e-16_ohm_m2": 30.0, "lowest_plasma_frequency_eV": 2.53, "highest_plasma_frequency_eV": 2.64, "resistivity_times_mean_free_path_along_best_axis_1e-16_ohm_m2": 29.5, "resistivity_times_mean_free_path_along_worst_axis_1e-16_ohm_m2": 31.1}, "structure": {"cell": {"a": 9.062, "c": 8.955}, "sites": [["La", "8g", 0.0568, 0.3033, 0.9281], ["La", "8g", 0.0588, 0.1871, 0.3213], ["Ir", "2a", 0, 0, 0], ["Ir", "8g", 0.1296, 0.2478, 0.623], ["Pd", "2c", 0, 0.5, 0.25]], "relaxed_in": "r²SCAN", "starting_structure": "a calculated one from the Alexandria database"}, "ground_state": {"method": "r²SCAN", "program": "dft", "energy_above_hull_meV_per_atom": 0, "magnetic_order": "none"}, "notes_on_the_results": {"notes": ["The plasma frequency is 2.64 eV in the ab plane and 2.53 along c, with a root mean square of 2.60. On their own k-mesh, these sums have 0.44 states per eV and atom at the Fermi level.", "The resistivity times λ is 29.5 × 10⁻¹⁶ Ω m² in the ab plane and 31.1 along c, with a harmonic mean of 30.0."]}, "run_times": {"this_property": ["r²SCAN single point with band energies, 7 runs (14 atoms, 108 k-points): from 18 s (bands at 32 k-points) to 2.1 min (bands at 657 k-points) on 16 vCPUs (AMD EPYC), summing to 8.5 min.", "BoltzTraP2, band interpolation and Boltzmann transport, 4 runs (14 atoms, 6 bands): from 4 s (32 irreducible k-points) to 6 s (657 irreducible k-points) on 4 vCPUs (AMD EPYC), summing to 19 s.", "Together these used 2.3 vCPU-hours."]}}